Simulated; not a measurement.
{"formula": "KIr4O8", "space_group": "I4/m", "property": "orbital make-up of the electronic states", "method": {"name": "r²SCAN, with Löwdin's projections of the states", "program": "our DFT code", "known_error": "In our tests on 61 crystals, our DFT code and VASP agreed within 0.05 eV on a centre and 1 point on a share nine times in ten, but another choice of orbitals often changes a share by 10 to 60% of itself, and typically moves a centre by 0.1 eV, or by 0.3 for an early metal's d and 0.7 for a metal's p."}, "notes": ["Our DFT code projects the states on free atoms' orbitals, made orthogonal by Löwdin's method, and our own script averages over energy, so counts and shares are approximate.", "A shell's centre is the mean energy of the middle 80% of its filled states, over all its element's atoms, and its marks are the means around their 10% and 90% points. Its count includes its share of the bonds, so a formally empty shell has one too.", "What a shell has below the lowest energy that is counted, as in the 2s bands of N, O and F, is left out, so its count can be short.", "Energies are from the Fermi level, and states are counted down to −12 eV, or −17 for K 3p. A shell may have gaps between its marks, so its centre is a mean and needn't be a level. Weight in a distant band can pull a mark far out, and the centre too.", "Densities of states are of both spins, and are converged to about 5%, except beside narrow peaks and in dips. Those at the Fermi level are averaged over about 0.1 eV, so beside a steep edge they take in its tail.", "The empty d shell of K isn't projected on, though those of Ca, Sr and Ba are. So the other atoms' figures take in part of that weight, and can read up to about a fifth higher than they would beside one of those three.", "The rest of the states lies in shells that aren't named, such as most elements' outer s, or in no orbital, as between the atoms. Most metals' empty p shells aren't projected on, so their neighbours' counts and shares take in part of that weight.", "These states are calculated without spin–orbit coupling, which would split Ir 5d.", "The remaining notes are on the crystal's structure and ground state.", "Without a U, r²SCAN can turn an insulating oxide or halide with moments into a metal.", "The magnetic orders were compared without spin–orbit coupling, which is strong on Ir, and can change which is lowest.", "r²SCAN can give a metal moments that are too large, or that the real one lacks, and can choose the wrong order."], "caution": "The crystal's structure or ground state is in some doubt; see the notes after the results.", "structure": {"cell": {"a": 9.981, "c": 3.183}, "sites": [["K", "2a", 0, 0, 0], ["Ir", "8h", 0.1473, 0.3321, 0], ["O", "8h", 0.0481, 0.657, 0], ["O", "8h", 0.299, 0.6508, 0]], "relaxed_in": "r²SCAN", "starting_structure": "a measured one from the Crystallography Open Database"}, "values": {"filled_shells": {"K 3p": {"electrons_per_atom": 6.0, "centre_eV": -14.2, "lower_mark_eV": -14.6, "upper_mark_eV": -14.0}, "Ir 5d": {"electrons_per_atom": 6.8, "centre_eV": -3.53, "lower_mark_eV": -8.1, "upper_mark_eV": -0.9}, "O 2p": {"electrons_per_atom": 4.9, "centre_eV": -5.58, "lower_mark_eV": -8.2, "upper_mark_eV": -2.1}}, "states_at_the_fermi_level_per_eV_per_atom": 0.31, "mean_states_per_eV_per_atom_in_ranges_from_the_fermi_level": {"−1.5 to 0 eV": 0.58, "−0.3 to 0 eV": 0.23, "0 to 0.3 eV": 0.4, "0 to 1.5 eV": 0.15}, "shares_at_the_fermi_level_percent": {"Ir 5d": 61, "O 2p": 36, "the rest": 3}, "states_at_the_fermi_level_per_eV_per_atom_of_its_element": {"Ir 5d": 0.61, "O 2p": 0.18}}, "ground_state": {"method": "r²SCAN", "program": "our DFT code", "energy_above_hull_meV_per_atom": 15, "magnetic_order": "ferromagnetic", "kind_of_order_is_decided_in_this_method": false}, "notes_on_the_results": {"notes": ["Within 1.5 eV of the Fermi level the density of states, per eV and atom and averaged over about 0.1 eV, is highest (1.20) at −1.40 eV. It stays above half of that from −2.08 to −1.02 eV, which reaches beyond those 1.5 eV. Unaveraged, it is under 0.002, as in a gap or a very light band, from about +0.92 to +1.62 eV.", "The remaining notes are on the crystal's structure and ground state.", "The magnetic order is undecided, since the lowest states are too close to rank with confidence.", "Spin–orbit coupling takes the ground state's largest spin moment from 0.34 to 0.17 μB."]}, "run_times": {"this_property": ["Our DFT code, r²SCAN single point with density of states (13 atoms, 12×12×12 k-mesh, 22×22×22 k-mesh for the density of states, spin-polarised): 3.3 min on 16 vCPUs (AMD EPYC)."]}}